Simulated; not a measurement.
{"property": "XPS core-level shifts at a defect", "host": "zinc-blende InP", "formula": "InP", "space_group": "F-43m", "defect": "a vacancy of In next to an interstitial H", "symbol": "v_In–H_i(-2)", "charge": -2, "series": ["Core-level shifts of the host's atoms around an interstitial guest next to a vacancy of In in zinc-blende InP"], "method": "Every value is calculated by DFT, and not measured, in the plane-wave PAW program VASP 6.6.1. The cell has 216 sites, on a lattice from r²SCAN in our DFT code, with one mean-value k-point, a cutoff of 320 eV and the PAW files H, In and P_GW. The In that gets a hole has In_d instead, whose d shell is in the valence, both with the hole and without, but not in the relaxation or the table of atoms. The start is the lowest state of this charge in an earlier search of many sites, shapes and spins, in r²SCAN and HSE06. Its relaxation is in the meta-GGA r²SCAN, as a closed shell. That state's bonds, charges and core levels are used to choose at most three atoms, within 5.5 Å of the defect. On that structure, r²SCAN, the screened hybrid HSE06 and the GGA PBEsol give each one's binding energy as the difference of two total energies (ΔSCF), without and with a whole core hole. Its electron leaves the cell, the valence electrons relax, and the atoms and the other core electrons are held. The hole has no spin, and there is no spin–orbit coupling. Such an energy holds a constant of the PAW file, so only its shift is given, from a reference in the same supercell. Our own code aligns each cell with the perfect one by its far atoms' core levels, and takes out the potential of a charged defect's images, as Kumagai and Oba's point charges (Phys. Rev. B 89, 195205) in the crystal's calculated static permittivity. Bader charges are from critic2, with the smooth valence density summed in the whole density's basins, so they can differ from all-electron ones. The warm-ups start from neutral atoms' density, which in a charged cell draws a harmless warning from VASP's mixer (BRMIX).", "definitions": "A positive shift is to a higher binding energy. It's that between two peaks of one sample, with one Fermi level, in the limit of few defects. A defect that moves the Fermi level also moves all the peaks together, which isn't counted. A charged defect's own potential is counted, with no screening by free carriers or by a nearby defect of the other sign. The initial-state part is from the Kohn–Sham core level in the ground state, and the screening part is the rest, which is negative where the electrons screen the hole better than at the reference. The final state is the one that an SCF with a closed shell reached, and there are no satellites, widths or intensities. Few atoms lie beside a dilute defect, so a shift doesn't show that its peak could be seen. A small v is a vacancy.", "lab_check": "This method missed its lab check, whose mark was a mean miss of 25%. On 36 shifts of a host's atom with one or two known bonds changed, r²SCAN's mean miss was 0.63 eV, or 56% of the measured shifts' mean size (59% in HSE06 and 52% in PBEsol). Of the 34 that were measured at 0.3 eV or more, it gave 33 the right sign and 1 almost no shift, but it gave the smaller shift of Si–H in silicon the wrong sign. All are lines of O, C, Si, Ge or As, so no metal's line was checked, and none was measured at a lone defect in a bulk crystal. They are of the same bond at a surface, at an interface or in a film, where its strain, screening and charge differ. Our shift was too large in 13 of the 14 where our defect was charged (mostly O–H), and too small in 15 of the 22 where it was neutral. On 6 shifts between two forms of a guest, mostly in heavily doped or implanted samples, r²SCAN's mean miss was 2.55 eV (89%), with every sign right. Most of that miss is from two shifts in SiO₂ between forms of opposite charge, which it made about 2.5 times too large.", "known_error": "In our tests in r²SCAN, a cell about twice as large moved 35 shifts at 16 charged defects by a mean 0.02 eV (1.5% of their mean size) and at most 0.08, and 12 shifts at 6 neutral ones by a mean 0.04 eV (6%) and at most 0.15, at a deep defect in silicon. A cutoff of 600 eV with harder PAW files for the light elements moved 20 shifts by a mean 0.01 eV (0.7%). Like atoms' core levels in the perfect cells differ by up to 0.04 eV, and mostly by under 0.01, so a shift of under 0.1 eV means little. Searching 61 defects again, with three times the random moves, found a lower state at 7 of their 183 stable charges (4%).", "notes": ["H has no core level.", "With one k-point, atoms that should be alike beside a deep defect in silicon can differ in their places and shifts, and the most shifted of them is the one given. This host's narrow gap probably gives it the same error.", "In our tests on a few gas molecules, the frozen core of this PAW file for P made P 2p shifts about 8% larger than all-electron ΔSCF's in PySCF."], "lines": [{"line": "P 2p", "atom": "P2", "which": "a P that is bonded to H, and is on or near a site of its own, 1.4 Å from the nearest part of the defect", "neighbours_in_r²SCAN": "1 H at 1.42 Å and 3 In at 2.56 Å", "Bader_charge_in_r²SCAN_e": -0.09, "against": "the line of P in the perfect crystal", "shift_eV": {"r²SCAN": 0.03, "HSE06": 0.0, "PBEsol": -0.03}, "agreement_between_methods": "The three methods agree that it's within 0.1 eV of zero. They span 0.06 eV.", "parts_in_r²SCAN_eV": {"initial_state": -0.24, "screening": 0.27}, "alignment_and_images_included_in_r²SCAN_eV": -0.39, "reference_sites_in_r²SCAN": [{"neighbours": "4 In at 2.56 Å", "Bader_charge_e": -0.82}]}, {"line": "P 2p", "atom": "P4", "which": "of the P at and around the defect, the one with the largest initial-state shift, which is on or near a site of its own, 2.2 Å from the nearest part of the defect", "neighbours_in_r²SCAN": "3 In at 2.52 to 2.53 Å", "Bader_charge_in_r²SCAN_e": -0.69, "against": "the line of P in the perfect crystal", "shift_eV": {"r²SCAN": -1.02, "HSE06": -1.05, "PBEsol": -0.94}, "agreement_between_methods": "The three methods agree on the sign. They span 0.11 eV, or 11% of their mean size.", "parts_in_r²SCAN_eV": {"initial_state": -1.01, "screening": -0.01}, "alignment_and_images_included_in_r²SCAN_eV": -0.38, "reference_sites_in_r²SCAN": [{"neighbours": "4 In at 2.56 Å", "Bader_charge_e": -0.82}]}, {"line": "In 3d", "atom": "In16", "which": "of the In at and around the defect, the one with the largest initial-state shift, which is on or near a site of its own, 4.1 Å from the nearest part of the defect", "neighbours_in_r²SCAN": "4 P at 2.52 to 2.60 Å", "Bader_charge_in_r²SCAN_e": 0.79, "against": "the line of In in the perfect crystal", "shift_eV": {"r²SCAN": -0.64, "HSE06": -0.66, "PBEsol": -0.6}, "agreement_between_methods": "The three methods agree on the sign. They span 0.06 eV, or 9% of their mean size.", "parts_in_r²SCAN_eV": {"initial_state": -0.63, "screening": -0.01}, "alignment_and_images_included_in_r²SCAN_eV": -0.37, "reference_sites_in_r²SCAN": [{"neighbours": "4 P at 2.56 Å", "Bader_charge_e": 0.82}]}], "structure_in_r²SCAN": {"shape": "One H lies between the sites, with 1 P at 1.42 Å. A 4-fold site of In is empty, 1.28 Å from the H.", "largest_force_eV_per_Å": 0.03, "triplet_above_the_closed_shell_at_this_structure_and_k_point_eV": 1.54, "nearest_and_most_shifted_atoms": {"columns": "atom, x, y and z (Å from the defect's middle), Bader charge (e), and initial-state shift (eV; In 3d and P 2p) from its own site in the perfect crystal, or for one of the defect's own atoms from its reference. The initial-state shifts of In are rough here, with the d shell frozen, which has moved them by up to 0.6 eV, or more than their size", "rows": ["H1 -0.371 -0.370 0.370 -0.37 –", "P2 -1.189 -1.189 1.189 -0.09 -0.24", "P3 -0.916 1.645 -1.645 -0.69 -0.99", "P4 1.647 -0.923 -1.653 -0.69 -1.01", "P5 1.647 1.653 0.923 -0.69 -1.01", "In6 -2.595 0.428 2.596 +0.82 -0.35", "In7 -2.595 -2.596 -0.428 +0.82 -0.35", "In8 0.428 -2.596 2.595 +0.82 -0.35", "In9 0.289 3.219 -3.219 +0.80 -0.60", "In10 3.222 0.284 -3.222 +0.80 -0.61", "In11 3.222 3.221 -0.284 +0.80 -0.61", "In12 -2.476 0.476 -3.248 +0.79 -0.61", "In13 -2.476 3.248 -0.476 +0.79 -0.61", "In14 3.250 -2.479 -0.481 +0.79 -0.61", "In15 3.250 0.480 2.478 +0.79 -0.61", "In16 0.479 -2.482 -3.253 +0.79 -0.61", "In17 0.479 3.253 2.482 +0.79 -0.61"]}, "primitive_cell_Å": ["2.9534 -2.9534 0.0000", "-2.9534 0.0000 -2.9533", "2.9534 2.9534 0.0000"], "supercell_matrix": [[-3, -6, -3], [-3, 0, 3], [-3, 0, -3]], "nearest_image_Å": 17.7}, "run_times": ["r²SCAN relaxation in VASP, with core levels and a triplet's single point (216 atoms): 1,689 s on 16 vCPUs (AMD EPYC).", "r²SCAN relaxation of the perfect cell in VASP, with core levels (216 atoms): 286 s on 16 vCPUs (Intel Xeon).", "r²SCAN single point in VASP, and its Bader charges in critic2, 2 runs (216 atoms): 365 to 446 s each on 16 vCPUs (AMD EPYC, Intel Xeon).", "r²SCAN single points without a core hole and with each, in VASP, from a semilocal warm-up, 4 runs (216 atoms): 726 to 1,269 s each on 16 vCPUs (AMD EPYC).", "HSE06 single point without a core hole, in VASP, from a semilocal warm-up, 4 runs (216 atoms): 2,156 to 3,300 s each on 16 vCPUs (AMD EPYC, Intel Xeon).", "HSE06 single point with a core hole, in VASP, from a semilocal warm-up, 5 runs (216 atoms): 1,628 to 2,738 s each on 16 vCPUs (AMD EPYC).", "PBEsol single points without a core hole and with each, in VASP, from a semilocal warm-up, 4 runs (216 atoms): 291 to 737 s each on 16 vCPUs (AMD EPYC, Intel Xeon).", "PBEsol single point without a core hole, in VASP, from a semilocal warm-up (216 atoms): 126 s on 16 vCPUs (Intel Xeon)."]}